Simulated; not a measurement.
{"formula": "V2Re", "space_group": "I4/mmm", "property": "optical response and colour of a metal", "method": {"name": "r²SCAN", "program": "dft", "known_error": "In our tests on 21 metals, its reflectance near 633 nm missed the measured one by 4 percentage points in the median, but by 19 to 28 in copper, TiN and AuAl₂, and in an earlier test by 38 in VN."}, "notes": ["The spectrum is that of independent particles, without local fields or spin–orbit coupling. The free electrons' damping isn't calculated, but taken as 0.1 eV. The transitions between bands are smeared by 0.1 eV, and their lifetimes, which would smooth peaks and dips, are left out.", "A reflectance is a flat surface's at normal incidence, and the colour is that of its mirror reflection in daylight. They and ε are means over polarisations. The film is free-standing and has that mean ε, and the sunlight is AM1.5G. The sphere is far smaller than the wavelength, and a value for a range is a mean over photon energy. The dip is the lowest clear local minimum from 390 to 750 nm, and its place is only rough.", "The lowest plasmon is taken as the first energy at which ε₁ rises through zero with an ε₂ under 2, or under 5 if that zero is sharp. The strongest peak of energy loss can lie far higher. Over 8 eV ε₁ often grazes zero, so the plasmon can be many eV wide, and another zero could have counted. Its energy hasn't been tested against measurement."], "structure": {"cell": {"a": 3.003, "c": 9.017}, "sites": [["V", "4e", 0, 0, 0.3339], ["Re", "2a", 0, 0, 0]], "relaxed_in": "r²SCAN", "starting_structure": "a calculated one from the Open Quantum Materials Database"}, "values": {"unscreened_plasma_energy_of_free_electrons_eV": 6.01, "least_unscreened_plasma_energy_over_polarisations_eV": 5.55, "polarisation_of_plasmon_and_onset": "across c", "lowest_plasmon_eV": 12.55, "interband_onset_eV": null, "reflectance_percent": {"450 nm": 56, "550 nm": 55, "633 nm": 56, "650 nm": 57}, "permittivity_at_633_nm": {"ε1": 3.7, "ε2": 27}, "dip_in_reflectance": {"wavelength_nm": 400, "reflectance_percent": 54}, "interband_ε2": {"0.5 eV": 31, "0.75 eV": 37, "1 eV": 52, "1.25 eV": 39, "1.5 eV": 31, "2 eV": 26, "3 eV": 23, "5 eV": 15}, "colour_CIELAB": {"L*": 79, "a*": 0, "b*": 0, "C*": 0}, "sunlight_absorbed_by_an_opaque_piece_percent": 38, "daylight_through_a_10_nm_film_percent": 16, "width_of_hyperbolic_range_eV": 0.0, "absorption_of_a_small_sphere_in_water_um2_per_um3": {"400 to 700 nm": 9.3, "700 to 1350 nm": 4.0}, "mean_interband_ε2_from_800_to_2500_nm": 40}, "ground_state": {"method": "r²SCAN", "program": "dft", "energy_above_hull_meV_per_atom": 0, "magnetic_order": "none"}, "notes_on_the_results": {"notes": ["The free electrons' plasma energy is 6.01 eV (6.2 across c and 5.5 along c). The plasmon is given for light polarised across c, where the crystal conducts best. That polarisation's ε₁ first rises through zero at 1.68 eV, but with an ε₂ of 27 that is too damped to count as a plasmon. The lowest zero that is sharp, or has little loss, is the plasmon at 12.55 eV.", "Up to 8 eV, the mean ε₂ of the transitions between bands has local peaks of 53 at 1.0 eV and 30 at 4.0 eV. For light polarised across c, the ε₂ of the transitions between bands is already over 1 at 0.3 eV, the lowest energy that is looked at, so no onset is given. A clear window, in which it stays under 1 just above the plasmon, is looked for only where the plasmon lies under 5 eV.", "At 633 nm, depending on the polarisation, it reflects 55% across c and 58% along c, a contrast of 3 points.", "The absorption of a small sphere of it in water has no strong, clear peak between 0.5 and 5 eV, but rises to 26 μm² per μm³ by 5 eV. The sphere's plasmon needs ε₁ near −3.5 and a small ε₂.", "From 1.42 eV to 1.67 eV, ε₁ is negative for one polarisation and positive for another, and that is the widest of several such stretches. But to count as hyperbolic it has to be larger in size than ε₂ in both, and no such range is 0.05 eV wide. Within that stretch it comes nearest at 1.63 eV, where ε is −1.0 + 28i across c and 1.2 + 34i along c."]}, "run_times": {"this_property": ["r²SCAN single point with independent-particle optics (3 atoms, 1,600 k-points, 800-point k-mesh for the optics, 50 bands, k·p interpolation between the k-points): 52 s on 4 vCPUs (Intel Xeon)."]}}